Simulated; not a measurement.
{"formula": "LaCo2Sb2", "space_group": "P4/nmm", "property": "Mössbauer parameters", "of": {"nucleus": "121Sb"}, "method": {"name": "r²SCAN", "program": "dft", "known_error": "In our tests its isomer shifts missed 16 measured ones by 0.5 mm/s on average, and its quadrupole couplings missed 83 measured ones of various elements, three of them Sb's, by 10% in the median."}, "notes": ["The parameters are for atoms at rest. Velocities are for the γ ray of 37.13 keV. The coupling is eQVzz, for the ground level's tabulated quadrupole moment Q of −543 mb (Stone, IAEA, INDC(NDS)-0833, 2021). A site's number counts its element's sites in the structure's order.", "The hyperfine field rests on the calculated magnetic order, leaves out its orbital and dipolar parts, and isn't given as a value. At Sb in Pd₂MnSb it was 15% too large (Phys. Rev. C 13, OSTI 7362589).", "The isomer shift is against InSb, from the density at the nucleus by a straight line that is fitted to the measured shifts of 16 sites. In our tests that line put InSb itself at +0.47 mm/s, and not at zero. How well it ranks similar crystals hasn't been tested.", "Spin–orbit coupling is left out, which can move the gradients at and beside Sb. In our tests it moved some heavy elements' by next to nothing, and Bi's in Bi₂Se₃ by over half.", "The gradients are those of the magnetic state, whose order, uneven filling of the orbitals or slight distortion can give a site a gradient or an asymmetry that the structure's symmetry forbids.", "The remaining notes are on the crystal's structure and ground state.", "r²SCAN puts the magnetic metals Cr, Fe and Co too low in energy beside many of their compounds, so one that has been made can seem unstable, most of all where that element is among its competing phases.", "r²SCAN can give a metal moments that are too large, or that the real one lacks, and can choose the wrong order."], "caution": "Some of these results are doubtful; see the notes after them.", "values": {"sites": {"Sb1": {"isomer_shift_mm_per_s": 1.4, "quadrupole_coupling_mm_per_s": 6.77, "Vzz_1e21_V_per_m2": -15.4, "asymmetry": 0, "Vzz_axis": "along c", "contact_hyperfine_field_T": null}, "Sb2": {"isomer_shift_mm_per_s": 2.26, "quadrupole_coupling_mm_per_s": 0.09, "Vzz_1e21_V_per_m2": -0.196, "asymmetry": 0, "Vzz_axis": "along c (towards a neighbouring Co)", "contact_hyperfine_field_T": null}}, "mean_isomer_shift_mm_per_s": 1.83}, "structure": {"origin_choice": 2, "cell": {"a": 4.475, "c": 9.945}, "sites": [["La", "2c", 0.25, 0.25, 0.2418], ["Co", "2a", 0.75, 0.25, 0], ["Co", "2c", 0.25, 0.25, 0.6166], ["Sb", "2b", 0.75, 0.25, 0.5], ["Sb", "2c", 0.25, 0.25, 0.8708]], "relaxed_in": "r²SCAN", "starting_structure": "a calculated one from the Open Quantum Materials Database"}, "ground_state": {"method": "r²SCAN", "program": "dft", "energy_above_hull_meV_per_atom": 152, "magnetic_order": "ferromagnetic", "kind_of_order_is_decided_in_this_method": false}, "notes_on_the_results": {"notes": ["At Sb1 the calculation gives a contact hyperfine field of +1.8 T, counted as positive along the crystal's net spin moment.", "At Sb2, a coarser mesh of k-points changes the quadrupole coupling by 0.01 mm/s.", "At Sb2 the calculation gives a contact hyperfine field of +13.0 T, counted as positive along the crystal's net spin moment.", "By Löwdin's projections, Sb1's valence shell holds 1.56 s and 3.48 p electrons, of which the p orbital along the axis of Vzz holds 1.29 electrons, and the two across it 1.10 each on average; Sb2's valence shell holds 1.53 s and 3.73 p electrons, of which the p orbital along the axis of Vzz holds 1.24 electrons, and the two across it 1.24 each on average. These counts move charge from anions to cations, so they compare only between sites with like neighbours, and to about 0.03 electron. In our tests an imbalance of under 0.2 electron followed the gradient poorly. In a few test crystals an s electron was worth about −19 mm/s of shift, and a p electron +1.", "The remaining notes are on the crystal's structure and ground state.", "The magnetic order is undecided, since the lowest states are too close to rank with confidence."]}, "run_times": {"this_property": ["r²SCAN single point with electric field gradients, 2 runs (10 atoms, spin-polarised): 53 s (968 k-points) and 97 s (1,944 k-points) on 16 vCPUs (AMD EPYC).", "r²SCAN single point (10 atoms, 486 k-points, spin-polarised): 39 s on 16 vCPUs (AMD EPYC).", "Together these used 50 vCPU-minutes."]}}